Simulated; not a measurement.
{"formula": "KVOBr4", "space_group": "C2", "property": "refractive index and optical absorption", "method": {"name": "r²SCAN+rVV10 by independent particles, moved to HSE06's gap, without excitons, local fields, phonons or spin–orbit coupling", "program": "dft", "known_error": "In our tests on 54 crystals with direct gaps over 1.2 eV, it missed the refractive index measured below the gap by 3% on average, while Abbe numbers were about a quarter too high, and absorption near the edge was often only half the measured."}, "notes": ["Local fields would lower the index and the absorption most for light polarised perpendicular to its layers. In our tests on four layered semiconductors, that index less the one within the layers was 0.2 to 0.6 too high, so a large birefringence may be half the real one, and a small one many times too small or of the wrong sign.", "The onsets share the error of HSE06's gap. We have no test on such crystals, and in our tests on other compounds of early transition metals HSE06 was usually wider than the measured gap, mostly an edge of absorption, by 0.4 to 1.0 eV.", "Coordinates of k are in the reciprocal axes of the conventional cell."], "caution": "The crystal's structure or ground state is in some doubt; see the notes after the results.", "structure": {"cell": {"a": 12.672, "b": 4.078, "c": 7.344, "beta": 107.56}, "sites": [["K", "2a", 0, 0, 0], ["V", "2b", 0, 0.4035, 0.5], ["O", "2b", 0, 0.0161, 0.5], ["Br", "4c", 0.139, 0.5045, 0.3399], ["Br", "4c", 0.1449, 0.5022, 0.8045]], "relaxed_in": "r²SCAN+rVV10", "starting_structure": "a calculated one from the Alexandria database"}, "values": {"refractive_index_at_long_wavelengths": 2.24, "electronic_permittivity": 5.03, "refractive_index_at_589_nm": 2.91, "refractive_index_at_589_nm_by_polarisation": {"along b": 2.1, "along c": 2.82, "perpendicular to the bc plane": 3.78}, "birefringence_at_long_wavelengths": 0.425, "birefringence_at_589_nm": 1.679, "abbe_number": null, "onset_of_direct_absorption_at_1_per_μm_eV": 1.95, "onset_above_band_gap_eV": 0.06, "onset_of_direct_absorption_at_10_per_μm_eV": 2.13, "direct_absorption_at_589_nm_per_μm": 8.9, "efficiency_of_an_ideal_solar_cell_0.5_μm_thick_by_direct_absorption_percent": 22.8}, "ground_state": {"method": "r²SCAN+rVV10", "program": "dft", "energy_above_hull_meV_per_atom": 15, "magnetic_order": "none"}, "notes_on_the_results": {"notes": ["Every transition is moved up by 0.91 eV, which makes the least direct gap 1.95 eV, as in HSE06. The band gap in HSE06 is 1.89 eV, and without phonons nothing is absorbed between the two.", "The transition across r²SCAN+rVV10's least direct gap, at a point near k = (0.58, 0, 0.01), is weak: its Kane energy 2|p|²/m is 0.05 eV, as a mean over polarisations. No transition at that point up to 3.0 eV higher has a mean Kane energy of 1 eV.", "Some polarisation reaches 1 per μm at 1.95 eV, and at 2.03 eV all of them do, a spread of 0.08 eV. The first polarisation lies at 10° from a and the last nearly perpendicular to the ab plane, 83° apart.", "Up to 9 eV, the mean ε₂, smoothed by 0.1 eV, has peaks of 4.9 at 2.5 eV, 5.1 at 4.4 eV, 4.3 at 6.0 eV and 2.4 at 7.0 eV.", "Light of 589 nm lies above the direct gap, so the index there is the real part of a complex one, which we haven't tested and which can change fast with the wavelength. The mean index doesn't rise from 656 nm to 486, where it is 2.70 and 2.15, so it has no Abbe number.", "The mean indices, the absorption, its onsets and the efficiency are from n and k averaged over the three principal polarisations, whose permittivities are the eigenvalues of the complex tensor. The electronic permittivity is the mean of those eigenvalues in the static limit, and so needn't be the mean index squared. At 589 nm the three polarisations have indices of 2.10, 2.84 and 3.77, and coefficients 4πk/λ of 0.92, 1.8 and 24 per μm. The principal polarisations aren't all linear here, so their indices differ from those of linear ones, which give the birefringence. The onsets that are given for single polarisations are for linear ones, which needn't be these. Where the polarisations differ much, a real film or powder can be far from their mean, depending on its grains' size and orientation.", "Sunlight (AM1.5G) offers 17.2 mA/cm² above the band gap of 1.89 eV, of which a film 500 nm thick on a mirror, with no reflection at its front, absorbs 15.6 by direct transitions. With only the radiative loss of a perfect absorber with that gap, a film's efficiency would be 22.8%.", "The remaining notes are on the crystal's structure and ground state.", "At its size, the gap in r²SCAN+rVV10 is typically 20 to 40% too narrow, by our tests, and can be under half the real one."]}, "run_times": {"this_property": ["HSE06 single point with band energies (7 atoms, 100 k-points, bands at 5 k-points): 21 s on 16 vCPUs (Intel Xeon).", "r²SCAN+rVV10 single point with independent-particle optics (7 atoms, 200 k-points, 100-point k-mesh for the optics, 67 bands, k·p interpolation between the k-points): 68 s on 4 vCPUs (Intel Xeon).", "r²SCAN+rVV10 single point with independent-particle optics (7 atoms, 200 k-points, 1 k-point for the optics, 17 empty bands): 45 s on 4 vCPUs (Intel Xeon).", "Together these used 13 vCPU-minutes."]}}